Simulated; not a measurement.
{"material": "A free film of polar orthorhombic (Pca2₁) Hf0.5Zr0.5O2 with (010) faces, 5 layers of cations thick, at its crystal's own lattice, bare", "series": ["A free film of polar orthorhombic (Pca2₁) Hf0.5Zr0.5O2 with (010) faces, at its crystal's own lattice, bare. What changes is the thickness.", "A free film of a compound in the phase polar orthorhombic (Pca2₁) with (010) faces, 5 layers of cations thick, at its crystal's own lattice, bare. What changes is the compound.", "A free film of Hf0.5Zr0.5O2 with faces that come from the fluorite cube's {100}, 5 layers of cations thick, at its crystal's own lattice, bare. What changes is the phase and its face."], "method": "Plane-wave PAW DFT in VASP 6.6.1, with static nuclei and a 600 eV cutoff, on a neutral periodic film of Zr5Hf5O20 with 14 Å of vacuum and a dipole correction. It was cut from the crystal's r²SCAN+rVV10 structure (indexed on a cell of 5.248, 5.039 and 5.061 Å at 90.0°, 90.2° and 90.0°), with a face of 5.061 × 5.248 Å at 90.2°. Hf and Zr fill alternate planes, which cross the film. Energies are on a 2×2 k-mesh that is shifted off Γ. Levels are on a 2×2 one with Γ, which can miss a band's edge, and so are HSE06's energies, as differences from r²SCAN+rVV10's. One-shot HSE06 is HSE06's energy and levels on r²SCAN+rVV10's orbitals, without self-consistency. There is no vibrational energy, substrate or electrode. The learned potential PET-MAD, with an electrostatic term of ours, relaxed 354 arrangements of a face on 1 cut between the layers of cations, with the inside held, and then 22 whole films. It also relaxed 23 starts made from the forms that like films take at another thickness or strain, in a smaller cell or in a like compound, or from its own with Hf and Zr exchanged. This film comes from such a start. With steps from PET-MAD, r²SCAN+rVV10 relaxed 8 structures, and this is the lowest that keeps the phase. The others ended +0.05, +0.07, +0.21, +0.22, +0.35, -1.09 and -1.42 eV from it. No larger cell was searched, and no other phase unless this film or a like one fell into it. Every atom was free, with no symmetry. The other functionals' values are single points on that structure and on its crystal's. By our own marks, a film keeps its phase if at most a twentieth of its middle layers' bonds break, as few are new, and as vectors they lie within 0.35 Å of the crystal's on average. A bond that moves by over 1.2 Å counts as broken.", "known_errors": ["r²SCAN+rVV10's bare surface energies, as means over Wulff shapes, against 17 measured on oxides, nearly all by calorimetry on powders: 28% off on average (our mark is 25%), and 7 are too large in size; the changes between them are 79% off (mark 50%), and 37 of 49 go the right way. This missed our marks. The measurements disagree too: monoclinic ZrO2 has 3.45 J/m² by its heat of solution (Radha et al., 2009), and 1.93 by that of adsorbing water (Drazin and Castro, 2015).", "r²SCAN+rVV10's shifts of the outer atoms, against 18 from diffraction on TiO2, Al2O3, MgO and ZnO: 64% off on average (our mark is 40%), and 12 are too large in size; 16 of 18 have the right sign. This missed our marks.", "The crystals' ionisation energies in HSE06, one-shot or self-consistent, against 9 from photoemission on oxides and GaN: 7% off on average (our mark is 10%), and 3 are too large in size; the changes between them are 71% off (mark 50%), and 24 of 27 go the right way. This missed our marks.", "A search with twice the effort, from another seed, found a lower form, by over 0.02 J/m², in 0 of 40 bare films that keep their phase. The largest gain was 0.00 J/m², or 0% of their mean surface energy.", "The records give the forms so found, but a film with no such start may have missed as much.", "In PBEsol, Quantum ESPRESSO's energies for each area differ from VASP's by 1.1% on average, in 82 of our bare films.", "On average over the 306 of our bare Hf0.5Zr0.5O2 films that had both, one-shot HSE06 differs from self-consistent HSE06 by 0.2% in the energy for each area, +0.05 eV (+0.6%) in the ionisation energy and +0.13 eV (+2.4%) in the gap."], "doubts": ["Some of these results are doubtful; see the notes after them."], "thickness_at_the_crystal's_density_nm": 1.26, "r²SCAN+rVV10_phase": "Of the 28 bonds that its middle has as cut, it has broken 2, and it has made 0 new. As vectors they lie 0.26 Å from the crystal's. The coordination there is 6.2. That fails our marks, as its faces' rearrangement reaches its middle. But we count it as keeping its phase, since each half lies within 0.2 Å of a face of our film of 7 layers, which passes them, and their surface energies agree within 0.05 J/m² in r²SCAN+rVV10. It is only metastable, as another film that was found lies 1.42 eV a cell (142 meV per cation) lower in r²SCAN+rVV10, at the same lattice. Of the 28 bonds that that one's middle has as cut, it has broken 5, and it has made 3 new. As vectors they lie 0.84 Å from the crystal's. The coordination there is 6.5. So it has left its phase, as it was cut. Of the compound's crystals that we calculated, each turned and strained to fit, the nearest to its middle is monoclinic (P2₁/c), with the atoms a root-mean-square 0.12 Å off, and the next is non-polar orthorhombic (Pbcn), at 0.34 Å.", "energies": {"about": "The film's energy over that of its crystal, for the area of its two faces, so it's their mean.", "surface_energy_J_per_m2": {"r²SCAN+rVV10": 2.244, "r²SCAN": 1.977, "PBEsol": 1.868, "LDA": 2.152, "one-shot HSE06": 1.843, "HSE06": 1.839, "spread_as_percent_of_the_main_value": 18}, "the_compound's_usual_phase": "monoclinic (P2₁/c)", "the_film's_energy_over_that_phase's_crystal_meV_per_cation": {"r²SCAN+rVV10": 782.7, "r²SCAN": 710.2, "PBEsol": 674.6, "LDA": 756.7, "one-shot HSE06": 677.1, "HSE06": 676.4}, "its_own_crystal's_part_of_that_meV_per_cation": {"r²SCAN+rVV10": 38.7, "r²SCAN": 54.6, "PBEsol": 55.2, "LDA": 43.3, "one-shot HSE06": 66.1, "HSE06": 66.5}}, "r²SCAN+rVV10_stress": {"about": "The film's stress beyond its crystal's, as the mean of its two faces. It's positive where a face would shrink, and x is along the cell's first axis.", "surface_stress_N_per_m": {"xx": 0.41, "yy": 3.71, "xy": 3.16}}, "r²SCAN+rVV10_polarisation": {"cations'_mean_shift_against_the_anions_along_x_y_and_the_normal_A": {"in_the_crystal": [-0.288, 0.015, 0.0], "in_the_film's_middle": [-0.219, -0.001, -0.04]}, "about_that_shift": "The film's is the crystal's, plus the mean change in each middle cation's offset from the centre of the 8 anions that are its nearest in the unstrained crystal. ", "that_shift_in_the_middle_along_the_crystal's_as_percent_of_it": 76}, "levels_eV": {"the_top's_vacuum_over_the_bottom's": {"r²SCAN+rVV10": 0.17, "r²SCAN": 0.17, "PBEsol": 0.19, "LDA": 0.17, "HSE06": 0.16}, "about_the_edges": "Against the vacuum beside each face. The film's own edges are its last filled and first empty levels, wherever in the film they lie. The crystal's edges are those of the bulk, placed by the mean potential at the middle layers' cations, so they leave out surface states and confinement.", "the_film's_own_edges": {"r²SCAN+rVV10": {"top": {"ionisation_energy": 7.37, "electron_affinity": 3.41}, "bottom": {"ionisation_energy": 7.22, "electron_affinity": 3.25}, "gap": 3.96}, "one-shot HSE06": {"top": {"ionisation_energy": 8.14, "electron_affinity": 2.97}, "bottom": {"ionisation_energy": 7.98, "electron_affinity": 2.81}, "gap": 5.18}, "HSE06": {"top": {"ionisation_energy": 8.09, "electron_affinity": 3.04}, "bottom": {"ionisation_energy": 7.94, "electron_affinity": 2.88}, "gap": 5.05}}, "the_crystal's_edges": {"r²SCAN+rVV10": {"top": {"ionisation_energy": 7.78, "electron_affinity": 3.21}, "bottom": {"ionisation_energy": 7.62, "electron_affinity": 3.05}, "gap": 4.57}, "one-shot HSE06": {"top": {"ionisation_energy": 8.54, "electron_affinity": 2.74}, "bottom": {"ionisation_energy": 8.38, "electron_affinity": 2.58}, "gap": 5.8}, "HSE06": {"top": {"ionisation_energy": 8.53, "electron_affinity": 2.82}, "bottom": {"ionisation_energy": 8.38, "electron_affinity": 2.67}, "gap": 5.71}}}, "r²SCAN+rVV10_structure": {"about": "Coordinations are Hoppe's effective ones, with their weighted bond lengths. An anion's charge is Bader's, with its hydrogens'. A face's anions are those down to 1.2 Å under its outer layer of cations.", "space_group_within_0.05_A": "P1", "its_cut_leaves_two_like_faces": false, "the_crystal": {"coordination": 6.8, "bond_A": 2.139, "bader_charge_e": 2.67, "anions": ["4 O on 3 cations at 2.11 Å, -1.33 e", "4 O on 4 cations at 2.18 Å, -1.34 e"]}, "layers_of_cations_from_the_top": {"coordination": [4.9, 6.4, 6.2, 6.8, 5.4], "bond_A": [2.067, 2.132, 2.12, 2.136, 2.079], "bader_charge_e": [2.6, 2.67, 2.67, 2.66, 2.57]}, "spacings_between_them_A": [2.648, 2.53, 2.693, 2.269], "their_changes_from_the_crystal's_percent": [-1.7, 8.0, -0.1, -3.2], "each_face's_anions_and_any_foreign_ones_inside": {"top": ["2 O on 2 cations at 2.04 Å, -1.27 e", "1 O on 3 cations at 2.08 Å, -1.31 e", "1 O on 4 cations at 2.26 Å, -1.35 e"], "bottom": ["2 O on 2 cations at 1.98 Å, -1.23 e", "2 O on 4 cations at 2.23 Å, -1.37 e"]}, "cell_A": [[5.061, 0.0, 0.0], [-0.019, 5.248, 0.0], [0.0, 0.0, 26.1]], "fractional_positions": {"O": "0.4241 0.2184 0.7322; 0.9488 0.7254 0.7249; 0.9239 0.2381 0.6641; 0.4755 0.7507 0.6559; 0.4391 0.2658 0.6339; 0.0030 0.7921 0.6232; 0.0277 0.2472 0.5551; 0.5241 0.8109 0.5514; 0.5216 0.3183 0.5408; 0.0553 0.7356 0.5257; 0.6575 0.1007 0.4613; 0.1484 0.3490 0.4573; 0.6387 0.6179 0.4305; 0.1550 0.8597 0.4289; 0.5339 0.2411 0.3607; 0.0346 0.2449 0.3598; 0.5209 0.7623 0.3380; 0.0229 0.7204 0.3370; 0.4347 0.3297 0.2678; 0.9375 0.1369 0.2678", "Zr": "0.6632 0.4678 0.6980; 0.7338 0.0582 0.5974; 0.8069 0.4728 0.4941; 0.7791 0.9521 0.3936; 0.7654 0.4215 0.3035", "Hf": "0.1866 0.9759 0.6902; 0.2710 0.5577 0.5879; 0.2886 0.0365 0.4972; 0.2785 0.5373 0.3914; 0.2628 0.0519 0.3077"}}, "notes_on_the_results": {"doubts": ["Any faces with which it leaves its phase are passed over, so its faces needn't be those that it has at other thicknesses.", "No barrier towards the lower film was calculated, so this one may only rest on a shoulder on the way there."]}, "run_times": ["a crystal's r²SCAN+rVV10 relaxation in VASP, with steps from PET-MAD, 5 runs (12 to 24 atoms): 246 to 776 s each on 16 vCPUs (AMD EPYC, Intel Xeon).", "a search of the faces with the learned potential PET-MAD, 2 runs (30 atoms): 191 to 321 s each on 16 vCPUs (AMD EPYC, Intel Xeon).", "a film's r²SCAN+rVV10 relaxation in VASP, with steps from PET-MAD, 8 runs (30 atoms): 381 to 890 s each on 16 vCPUs (AMD EPYC, Intel Xeon).", "relaxations with the learned potential PET-MAD, 4 runs (30 atoms): 29 to 84 s each on 8 vCPUs (AMD EPYC, Intel Xeon).", "a film's single points in VASP, in r²SCAN+rVV10, r²SCAN, PBEsol and the LDA, with Bader's charges by critic2 (30 atoms): 355 s on 16 vCPUs (AMD EPYC).", "a film's one-shot HSE06 single point in VASP, after one in r²SCAN+rVV10 (30 atoms): 337 s on 16 vCPUs (AMD EPYC).", "a film's HSE06 single point in VASP, after one in r²SCAN+rVV10 (30 atoms): 2,018 s on 16 vCPUs (Intel Xeon).", "a crystal's single points in VASP, in r²SCAN+rVV10, r²SCAN, PBEsol and the LDA, with Bader's charges by critic2 (12 atoms): 218 s on 8 vCPUs (AMD EPYC).", "a crystal's one-shot HSE06 single point in VASP, after one in r²SCAN+rVV10, 3 runs (12 atoms): 122 to 210 s each on 8 vCPUs (AMD EPYC).", "a crystal's HSE06 single point in VASP, after one in r²SCAN+rVV10 (12 atoms): 890 s on 16 vCPUs (AMD EPYC).", "a crystal's single points in VASP, in r²SCAN+rVV10, r²SCAN, PBEsol and the LDA, with Bader's charges by critic2, 2 runs (12 atoms): 169 to 322 s each on 16 vCPUs (AMD EPYC).", "a crystal's HSE06 single point in VASP, after one in r²SCAN+rVV10, 2 runs (12 atoms): 929 to 1,161 s each on 32 vCPUs (AMD EPYC)."]}